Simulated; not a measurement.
{"title": "BCl* → B* + Cl*, bridging neighbouring atoms of two dimers in one row (Ge and Ge) on Si(001)-2×1, with its top layer of Ge", "sort": "decomposition of an adsorbed fragment", "process": "epitaxy on Si from the vapour, or its doping, pretreatment or contamination", "equation": "BCl* → B* + Cl*", "surface": "Si(001)-2×1, with its top layer of Ge: rows of dimers, eight to a cell. It is clean but for the reacting site. The site is neighbouring atoms of two dimers in one row (Ge and Ge), which the group bridges. In the equation, * marks a group on the surface.", "series": [{"series": "decomposition of an adsorbed fragment, as the reaction changes (crystal: Si; face: (001)-2×1; cover of the other sites: none; top layers: with its top layer of Ge; bridging neighbouring atoms of two dimers in one row (Ge and Ge))", "what_changes": "the reaction", "here": "BCl* → B* + Cl*"}, {"series": "decomposition of an adsorbed fragment, as the site changes (reaction: BCl* → B* + Cl*; crystal: Si; face: (001)-2×1; cover of the other sites: none; top layers: with its top layer of Ge)", "what_changes": "the site", "here": "bridging neighbouring atoms of two dimers in one row (Ge and Ge)"}, {"series": "decomposition of an adsorbed fragment, as the top layers change (reaction: BCl* → B* + Cl*; crystal: Si; face: (001)-2×1; cover of the other sites: none; site: neighbouring atoms of two dimers in one row, bridged)", "what_changes": "the top layers", "here": "with its top layer of Ge, bridging neighbouring atoms of two dimers in one row (Ge and Ge)"}], "method": {"slab": "The slab has 7 atomic layers, and was built at the bulk's r²SCAN+rVV10 lattice constants. Its lowest two layers are held, as is the underside's ending of H. The top's reconstruction and cover were chosen, and weren't tested against others. For this record DFT relaxed all but the 64 held atoms of the slab's 146 (BGe₁₆Si₉₆H₃₂Cl), in a periodic cell of 15.37 by 15.37 Å at 90° (2.36 nm²) that is 22.5 Å high.", "dft": "Plane-wave PAW DFT in our DFT code, with a cutoff of 510 eV (around which the plane waves fade out), the single k-point (0.25, 0.25), Gaussian smearing of 0.02 eV and a dipole correction. Structures were converged on r²SCAN+rVV10's own forces, to 0.03 eV/Å unless a doubt says otherwise, by our optimiser, in which a learned potential only chooses the next point. Each energy is then a single point with a search for lower electronic states, magnetic ones included. The values in HSE06-D3(BJ), rev-vdW-DF2 and RPBE are such single points on r²SCAN+rVV10's structures, and not those methods' own minima or saddles. RPBE has no dispersion term, so can put a state that dispersion binds, as it does a large adsorbed molecule, far too high.", "search": "Paths were searched with the potential PET-MAD (PET-MAD-S 1.6, learned from r²SCAN without spin), with D3(BJ) added. From 4 choices of reacting atoms it relaxed 98 poses with the bonds half made, tried to climb from 4 of them to saddles, and drove the bonds from 10 other starts, and found 8 paths, repeats included. The choices were of these sorts: the group's Cl moves to a surface Ge atom that is bonded to its site; the group's Cl moves to a surface Ge atom that is three or more bonds from its site. 2 of the lowest paths were then tried in DFT. The record gives one that runs downhill from the gas if there is one, and otherwise the lowest, preferring those without side reactions. Each saddle has a negative curvature in DFT, and was followed down on both sides. A lower path, or another reaction altogether, may exist. For the product, DFT also began from a like step's form, with this step's elements put in and relaxed on a learned potential.", "zero_point_terms": "They are harmonic, from the vibrations of 9 atoms at and around the reacting bonds, with all the others held. Each is for r²SCAN+rVV10's own states, and needn't suit a method whose value is between others.", "warnings": "The optimiser's points go through the program's interface for dynamics, which can warn of a trajectory's energy whenever the search jumps to an unrelated structure. A real change of electronic state at a given structure shows against its single point, and is then listed as a doubt."}, "known_errors": ["This sort of step missed our check against measurements. Against a barrier that we estimated from the measured lifetime of SiH₃ on Si(001) and an assumed prefactor, with zero-point terms added and the lowest of our mechanisms, r²SCAN+rVV10 was 0.34 eV too low (36% of its size). On the same structures the error was 0.34 eV (37%) in HSE06-D3(BJ), 0.53 eV (56%) in rev-vdW-DF2, 0.40 eV (43%) in RPBE.", "In 94 random steps of this kind, a second search with two to four times the tries found a path more than 0.1 eV lower, or one with no barrier, in 6, where barriers averaged 1.0 eV. Six slower ones hadn't ended, and neither search can find a mechanism that wasn't among its routes.", "On our structures, mostly of non-metals, VASP's single points repeated 133 of r²SCAN+rVV10's barriers to 0.008 eV on average (1% of their mean size), and 159 reaction energies to 0.012 eV (1%). A finer k-mesh moved such values by under 0.01 eV on average (under 1%), and by 0.17 eV at most.", "Energies are electronic ones, extrapolated to no smearing, with no zero-point, thermal or entropy terms and no spin–orbit coupling. They hold for this slab and coverage, and the slab's size wasn't varied for this case."], "doubts": ["Some of these results are doubtful; see the notes after them."], "reacting_bonds": {"site_and_mechanism": "the group's Cl moves to a surface Ge atom that is three or more bonds from its site", "bonds_to_form": ["Cl146–Ge10"], "bonds_to_break": ["B145–Cl146"]}, "outcome": "One saddle was found on the path.", "values": [{"quantity": "barrier", "definition": "The energy of the saddle less that of the surface before the step.", "eV": {"r²SCAN+rVV10": 1.27, "HSE06-D3(BJ)": 1.42, "rev-vdW-DF2": 1.12, "RPBE": 1.17}, "agreement": "The slab's 3 methods with dispersion span 0.30 eV, or 24% of r²SCAN+rVV10's value.", "zero_point_term_to_add_eV": {"r²SCAN+rVV10": -0.03}}, {"quantity": "reverse barrier", "definition": "The energy of the saddle less that of the path's end.", "eV": {"r²SCAN+rVV10": 0.36, "HSE06-D3(BJ)": 0.36, "rev-vdW-DF2": 0.23, "RPBE": 0.38}, "agreement": "The slab's 3 methods with dispersion span 0.13 eV, or 36% of r²SCAN+rVV10's value.", "zero_point_term_to_add_eV": {"r²SCAN+rVV10": -0.02}}, {"quantity": "reaction energy", "definition": "The energy of the path's end less that of the surface before the step. It's negative where the step releases energy. The product is the minimum in which this path ends, and may not be the lowest.", "eV": {"r²SCAN+rVV10": 0.91, "HSE06-D3(BJ)": 1.06, "rev-vdW-DF2": 0.89, "RPBE": 0.8}, "agreement": "The slab's 3 methods with dispersion agree on the sign, and span 0.17 eV, or 19% of r²SCAN+rVV10's value. RPBE, without dispersion, has the same sign as r²SCAN+rVV10.", "zero_point_term_to_add_eV": {"r²SCAN+rVV10": -0.01}}, {"quantity": "reaction energy to the lowest product found", "definition": "The same equation's energy, to the lowest product found, which DFT relaxed from a form that this or a like step had reached. This case's series take this value. In it Ge12 is bonded to Cl146, Si28, Si24 and Ge11; B145 is bonded to Ge15, Ge11 and Si27; Cl146 is bonded to Ge12.", "eV": {"r²SCAN+rVV10": 0.31, "HSE06-D3(BJ)": 0.41, "rev-vdW-DF2": 0.37, "RPBE": 0.23}, "agreement": "The slab's 3 methods with dispersion agree on the sign, and span 0.10 eV, or 32% of r²SCAN+rVV10's value. RPBE, without dispersion, has the same sign as r²SCAN+rVV10."}], "rate_constants": {"about": "log₁₀ of rates in s⁻¹ over one saddle at one site, by harmonic transition-state theory. Each takes its method's energies, and r²SCAN+rVV10's quantum vibrations of the atoms that the zero-point terms cover, with those under 50 cm⁻¹ raised to that. The spread is that of the methods with dispersion. It isn't the whole error, since tunnelling, other paths, anharmonic motion and the other atoms' entropy are left out. None is given where a barrier is too low for the theory, or from a molecule that the method binds by under 3kT. They haven't been checked against measurements, and aren't rates of growth or etching.", "tables": [{"of": "From the surface before the step over the saddle.", "rates": [{"celsius": 400, "log10_per_second": {"r²SCAN+rVV10": 3.6, "HSE06-D3(BJ)": 2.5, "rev-vdW-DF2": 4.8, "RPBE": 4.4}, "spread_in_decades": 2.3}, {"celsius": 600, "log10_per_second": {"r²SCAN+rVV10": 5.8, "HSE06-D3(BJ)": 4.9, "rev-vdW-DF2": 6.7, "RPBE": 6.4}, "spread_in_decades": 1.8}, {"celsius": 800, "log10_per_second": {"r²SCAN+rVV10": 7.2, "HSE06-D3(BJ)": 6.5, "rev-vdW-DF2": 7.9, "RPBE": 7.6}, "spread_in_decades": 1.4}, {"celsius": 1000, "log10_per_second": {"r²SCAN+rVV10": 8.1, "HSE06-D3(BJ)": 7.5, "rev-vdW-DF2": 8.7, "RPBE": 8.5}, "spread_in_decades": 1.2}]}, {"of": "Backwards from the path's end over the saddle.", "rates": [{"celsius": 400, "log10_per_second": {"r²SCAN+rVV10": 9.9, "HSE06-D3(BJ)": 9.9, "rev-vdW-DF2": 10.9, "RPBE": 9.8}, "spread_in_decades": 1.0}, {"celsius": 600, "log10_per_second": {"r²SCAN+rVV10": 10.5, "HSE06-D3(BJ)": 10.6, "rev-vdW-DF2": 11.3, "RPBE": 10.4}, "spread_in_decades": 0.8}, {"celsius": 800, "log10_per_second": {"r²SCAN+rVV10": 10.9, "HSE06-D3(BJ)": 10.9, "rev-vdW-DF2": 11.5, "RPBE": 10.8}, "spread_in_decades": 0.6}, {"celsius": 1000, "log10_per_second": {"r²SCAN+rVV10": 11.2, "HSE06-D3(BJ)": 11.2, "rev-vdW-DF2": 11.7, "RPBE": 11.1}, "spread_in_decades": 0.5}]}]}, "states": {"about": "All of these are r²SCAN+rVV10's, unless a key names another method. An atom's number is its place in the cell, and a bonded neighbour is any atom within about 1.3 times the sum of the covalent radii, which at a saddle can be a mere contact. Energies count from the surface before the step, with any arriving gas far away. An imaginary wavenumber is from DFT's curvature along a direction that the optimiser's model gave, so its size is a lower limit. Bader's charges are left out where their basins were doubtful, and on a slab with covalent bonds between like atoms, where their signs can mislead. Löwdin's are on another scale, and are too positive by the electrons that their orbitals miss, as their mean shows. A slab's gap and edges are those of the whole thin slab at its k-points, surface states and underside included, so they aren't the material's own. Those points omit Γ, so they can overstate even the slab's gap, and serve only to compare states. The dipole is the whole cell's, and is positive where its positive end is on top.", "in_order": [{"state": "the surface before the step", "is": "a minimum", "energy_eV": 0.0, "lengths_Å": {"Cl146–Ge10": 3.85, "B145–Cl146": 1.78}, "bonded_neighbours_Å": {"Ge10": "Si22 2.37, Si26 2.37, Ge9 2.52", "B145": "Cl146 1.78, Ge11 2.04, Ge15 2.13, Si27 2.12", "Cl146": "B145 1.78"}, "loewdin_charges_e": {"Ge10": 0.19, "B145": -0.32, "Cl146": -0.01, "mean of all atoms": 0.04}, "gap_eV": {"r²SCAN+rVV10": 0.74, "HSE06-D3(BJ)": 1.09}, "band_edges_from_the_vacuum_eV": {"r²SCAN+rVV10": {"highest_filled": -5.27, "lowest_empty": -4.53}, "HSE06-D3(BJ)": {"highest_filled": -5.38, "lowest_empty": -4.3}}, "dipole_e_Å": -0.17}, {"state": "the path's start", "is": "a minimum", "energy_eV": 0.0, "lengths_Å": {"Cl146–Ge10": 3.85, "B145–Cl146": 1.78}}, {"state": "the saddle", "is": "a saddle", "energy_eV": 1.27, "lengths_Å": {"Cl146–Ge10": 2.41, "B145–Cl146": 2.62}, "angles_deg": {"B145–Cl146–Ge10": 130}, "imaginary_wavenumber_per_cm": 166, "bonded_neighbours_Å": {"Ge10": "Si26 2.35, Si22 2.39, Cl146 2.41, Ge9 2.72", "B145": "Ge11 1.99, Ge15 2.10, Si27 2.05", "Cl146": "Ge10 2.41"}, "loewdin_charges_e": {"Ge10": 0.21, "B145": -0.28, "Cl146": -0.22, "mean of all atoms": 0.04}, "gap_eV": {"r²SCAN+rVV10": 0.65, "HSE06-D3(BJ)": 0.99}, "dipole_e_Å": -0.26}, {"state": "the path's end", "is": "a minimum", "energy_eV": 0.91, "lengths_Å": {"Cl146–Ge10": 2.21, "B145–Cl146": 4.35}, "bonded_neighbours_Å": {"Ge10": "Cl146 2.21, Si22 2.39, Si26 2.40, Ge9 2.58", "B145": "Ge11 1.96, Ge15 2.01, Si27 2.06", "Cl146": "Ge10 2.21"}, "loewdin_charges_e": {"Ge10": 0.25, "B145": -0.28, "Cl146": -0.29, "mean of all atoms": 0.04}, "gap_eV": {"r²SCAN+rVV10": 0.49, "HSE06-D3(BJ)": 0.81}, "dipole_e_Å": -0.41}]}, "structures": {"about": "Positions in Å of the reacting groups and the atoms that hold them, with the vacuum along +z. The slab is periodic in its plane, so two bonded atoms may be printed a cell apart. The minima and saddles are r²SCAN+rVV10's.", "the path's start": "Ge9 0.52 7.69 15.41; Ge10 2.91 7.70 14.61; Ge11 8.69 7.84 15.15; Ge15 8.30 11.43 15.23; Si22 3.77 5.65 13.80; Si26 3.76 9.75 13.79; Si27 7.76 9.65 13.54; B145 7.58 9.48 15.65; Cl146 5.93 9.35 16.32", "the saddle": "Ge9 0.73 7.73 15.52; Ge10 3.36 7.80 14.84; Ge11 8.61 7.72 15.09; Ge15 8.11 11.39 15.24; Si22 3.81 5.70 13.80; Si26 3.74 9.80 13.66; Si27 7.75 9.63 13.46; B145 7.58 9.37 15.49; Cl146 5.31 8.27 16.18", "the path's end": "Ge9 0.56 7.68 15.46; Ge10 3.10 7.69 14.97; Ge11 8.53 7.76 15.13; Ge15 8.26 11.50 15.10; Si22 3.71 5.69 13.81; Si26 3.74 9.69 13.82; Si27 7.81 9.61 13.47; B145 7.91 9.57 15.53; Cl146 4.22 7.70 16.88"}, "notes_on_the_results": {"doubts": ["As relaxed, the surface differs from the surface as it was built and described: it has gained 1 Si–B bond."]}, "run_times": ["relaxations with the learned potential PET-MAD and D3(BJ) (146 atoms): 71 s on 8 vCPUs (AMD EPYC).", "r²SCAN+rVV10 relaxation in our DFT code, with the learned potential PET-MAD choosing the steps, 5 runs (146 atoms): 78 to 287 s each on 16 vCPUs (AMD EPYC, AMD EPYC 9755, Intel Xeon).", "r²SCAN+rVV10 single point in our DFT code, with a search for lower electronic states, 8 runs (146 atoms): 224 to 501 s each on 16 vCPUs (AMD EPYC, Intel Xeon, Intel Xeon 6975P-C).", "search for the step's paths with the learned potential PET-MAD and D3(BJ) (146 atoms): 3,574 s on 16 vCPUs (AMD EPYC).", "r²SCAN+rVV10 search for saddles and their ends in our DFT code, with the learned potential PET-MAD choosing the steps (146 atoms): 811 s on 16 vCPUs (AMD EPYC).", "rev-vdW-DF2 single point in our DFT code, with a search for lower electronic states, 2 runs (146 atoms): 57 to 109 s each on 16 vCPUs (AMD EPYC, Intel Xeon 6975P-C).", "RPBE single point in our DFT code, with a search for lower electronic states, 2 runs (146 atoms): 80 to 121 s each on 16 vCPUs (AMD EPYC 9755, Intel Xeon).", "HSE06-D3(BJ) single point in our DFT code, with a search for lower electronic states, 2 runs (146 atoms): 23 to 29 s each on one H100.", "rev-vdW-DF2 single points on 2 structures in our DFT code, with a search for lower electronic states (146 atoms): 264 s on 16 vCPUs (Intel Xeon).", "RPBE single points on 2 structures in our DFT code, with a search for lower electronic states (146 atoms): 261 s on 16 vCPUs (Intel Xeon).", "HSE06-D3(BJ) single points on 2 structures in our DFT code, with a search for lower electronic states (146 atoms): 49 s on one H100.", "r²SCAN+rVV10 force constants by finite differences in our DFT code, 3 runs (146 atoms): 1,763 to 3,450 s each on 16 vCPUs (Intel Xeon).", "search for the lowest product with the learned potential PET-MAD and D3(BJ) (146 atoms): 519 s on 16 vCPUs (AMD EPYC)."]}